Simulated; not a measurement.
{"formula": "ScNiGe", "space_group": "Pnma", "property": "Bader charges", "method": {"name": "r²SCAN, with Bader's analysis of the density", "program": "our DFT code", "known_error": "In our tests on over 100 crystals, our DFT code's and VASP's mean charges of an element differed by 0.01 e in the median, and by about 0.3 e at most, in perchlorates, where our DFT code's match a calculation with all the electrons."}, "notes": ["A Bader charge is not an oxidation state: in a salt it's usually smaller, and in an alloy it also counts how the atoms share the space.", "Our own script averages the atoms' charges, and gives any maximum of the density on a bond between two like atoms of a non-metal or metalloid to those atoms.", "Electrons between the atoms, as in an electride, count as an atom's unless the density has a maximum there."], "caution": "The crystal's structure or ground state is in some doubt; see the notes after the results.", "values": {"mean_charges_e": {"Sc": 1.59, "Ni": -0.72, "Ge": -0.87}, "mean_basin_volumes_Å3": {"Sc": 10.8, "Ni": 15.7, "Ge": 19.7}}, "structure": {"cell": {"a": 6.464, "b": 4.064, "c": 7.034}, "sites": [["Sc", "4c", 0.0063, 0.25, 0.2078], ["Ni", "4c", 0.3126, 0.25, 0.9207], ["Ge", "4c", 0.2044, 0.25, 0.5927]], "relaxed_in": "r²SCAN", "starting_structure": "a calculated one from the Materials Project"}, "ground_state": {"method": "r²SCAN", "program": "our DFT code", "energy_above_hull_meV_per_atom": 0, "magnetic_order": "none"}, "notes_on_the_results": {"notes": ["The remaining notes are on the crystal's structure and ground state.", "Learned potentials relaxed some other structures of this formula and put them higher, and DFT didn't calculate them, so one may still be lower."]}, "run_times": {"this_property": ["Our DFT code, r²SCAN single point with Bader charges (12 atoms, 504 k-points): 13 s on 16 vCPUs (AMD EPYC)."]}}